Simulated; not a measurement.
{"formula": "Mg2UTeO8", "space_group": "Cmmm", "property": "spin–orbit splittings at the band edges", "method": {"name": "r²SCAN with spin–orbit coupling", "program": "dft", "known_error": "In our tests on 11 semiconductors with no atom heavier than tellurium, r²SCAN's split-off energies were typically 5% under the measured ones (in Carrier and Wei, arXiv:cond-mat/0403409), while its gaps are usually too narrow, and its spin splittings have had only one test against measurement (Sakano et al., arXiv:1205.3005)."}, "notes": ["The bands, and so the gap, were made self-consistent with spin–orbit coupling, with no atom moved.", "The crystal has an inversion, which with time reversal keeps every level twofold, so no band's spins are split.", "Coordinates of k are in the reciprocal axes of the conventional cell.", "The remaining notes are on the crystal's structure and ground state.", "Where empty 5f levels set the gap, that in r²SCAN can be far narrower than a hybrid functional's, and we haven't tested it against measurement.", "With spin–orbit coupling a gap in r²SCAN is usually too narrow, so it needn't be nearer the real one than the gap without."], "structure": {"cell": {"a": 6.44, "b": 6.71, "c": 6.559}, "sites": [["Mg", "4k", 0, 0, 0.2688], ["U", "2b", 0.5, 0, 0], ["Te", "2c", 0.5, 0, 0.5], ["O", "4g", 0.2012, 0, 0], ["O", "4h", 0.2107, 0, 0.5], ["O", "8n", 0, 0.3089, 0.2719]], "relaxed_in": "r²SCAN", "starting_structure": "a calculated one from the Alexandria database"}, "values": {"r²SCAN_gap_without_the_coupling_eV": 1.71, "r²SCAN_gap_with_the_coupling_eV": 1.6, "valence_top_at": "Γ", "conduction_bottom_at": "zone-boundary point k = (0, 1, 0.5)", "valence_spin_splitting_meV": 0, "valence_spin_splitting_coefficient_α_eV_Å": 0, "conduction_spin_splitting_meV": 0, "conduction_spin_splitting_coefficient_α_eV_Å": 0}, "ground_state": {"method": "r²SCAN", "program": "dft", "energy_above_hull_meV_per_atom": 40, "magnetic_order": "none"}, "notes_on_the_results": {"notes": ["Without the coupling, neither edge is a threefold level that lies clear of the other bands, so no split-off energy is given."]}, "run_times": {"this_property": ["r²SCAN+SOC single point with band energies (12 atoms, 72 k-points, with a search for the band edges over many further k-points): 8 s on 16 vCPUs (Intel Xeon)."]}}